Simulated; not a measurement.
{"formula": "Nd2Zr2O7", "space_group": "Fd-3m", "property": "the optical frequencies, with the atoms that move in each", "method": {"name": "lattice dynamics at Γ, starting from the crystal as relaxed in vdW-DF3-opt2", "program": "VASP 6.6.1", "run_in": "vdW-DF3-opt2", "as_run": ["VASP calculated the vibrations at Γ from displacements in vdW-DF3-opt2, for the relaxed crystal."], "in_general": "The harmonic frequencies at the zone centre of the primitive cell are calculated in the ground state's own method and magnetic order, for a metal or an insulator. They leave out the longitudinal shift, anharmonicity and the rest of the zone, so they can't show that a crystal is stable. Against 15 or more crystals' measurements, r²SCAN's and HSE06's highest frequency was typically 2 or 3% off, more if soft. Our DFT code gives the force constants, or VASP the forces on displaced atoms, from which our own scripts take them. The scripts impose the crystal's symmetry and the acoustic sum rule, and find the modes.", "caveats": ["Our PAW files hold the 4f electrons of Nd in the core, as those of a trivalent ion, so its 4f moments and levels are left out unless a method treats that shell by name."]}, "notes": ["VASP calculated the vibrations at Γ from displacements in vdW-DF3-opt2, for the relaxed crystal."], "structure": {"origin_choice": 2, "cell": {"a": 10.693}, "sites": [["Nd", "16c", 0, 0, 0], ["Zr", "16d", 0.5, 0.5, 0.5], ["O", "8a", 0.125, 0.125, 0.125], ["O", "48f", 0.415, 0.125, 0.125]], "relaxed_in": "vdW-DF3-opt2", "starting_structure": "a measured one from the Crystallography Open Database"}, "values": {"lowest_optical_vibration_at_Γ_in_cm⁻¹": 50, "highest_vibration_at_Γ_without_the_longitudinal_shift_in_cm⁻¹": 741}, "notes_on_the_results": {"notes": ["Optical vibrations at Γ in cm⁻¹, each with the element that has the largest share of its kinetic energy: 50 (×3, 99% Nd), 87 (×2, 87% Nd), 93 (×3, 49% Zr), 122 (×3, 83% Nd), 129 (×3, 94% Zr), 131 (×2, 65% O), 188 (×3, 47% Zr), 210 (×3, 93% O), 236 (78% Nd), 247 (×3, 100% O), 285 (×3, 97% O), 286 (93% Zr), 305 (×3, 100% O), 324 (×2, 100% O), 327 (×3, 51% Zr), 351 (85% O), 382 (×2, 60% Zr), 386 (×3, 90% O), 404 (×3, 100% O), 480 (100% O), 493 (×3, 91% O), 523 (×3, 100% O), 556 (×3, 100% O), 562 (×3, 98% O), 741 (×3, 100% O). In a polar crystal these are the transverse frequencies.", "Each element's frequency in cm⁻¹, if one of its atoms moved in every primitive cell, all in step, with the other atoms held, as a root mean square over sites and directions: Nd 138, Zr 233 and O 424. The root mean square of all the frequencies at Γ, with the three acoustic ones as zero, is 358 cm⁻¹."]}, "run_times": {"this_calculation": ["VASP, vdW-DF3-opt2 forces in one displaced cell for Γ phonons, 6 runs (22 atoms, 3×3×3 k-mesh): 1.8 to 6.6 min each on 16 vCPUs (AMD EPYC), summing to 25 min."]}}